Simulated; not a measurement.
{"formula": "Y4GeSbSe2", "space_group": "P2/m", "property": "electric field gradients and quadrupole couplings", "method": {"name": "r²SCAN+rVV10", "program": "dft", "known_error": "In our tests on 74 crystals, 83 quadrupole couplings of various elements lay typically 10% from the measured ones, and within 25% four times in five, though small ones can be far off."}, "notes": ["The gradients are for atoms at rest. Vzz is the tensor's principal value of largest size. A coupling is the size of eQVzz/h, for the isotope's tabulated quadrupole moment Q (Stone, IAEA, INDC(NDS)-0833, 2021). A site's number counts its element's sites in the structure's order.", "Spin–orbit coupling is left out, which can move the gradients at and beside Sb. In our tests it moved some heavy elements' by next to nothing, and Bi's in Bi₂Se₃ by over half."], "caution": "Some of these results are doubtful; see the notes after them.", "values": {"sites": {"Y1": {"Vzz_1e21_V_per_m2": -0.95, "asymmetry": 0.7}, "Y2": {"Vzz_1e21_V_per_m2": 1.05, "asymmetry": 0.68}, "Ge": {"Vzz_1e21_V_per_m2": 0.95, "asymmetry": 0.52, "isotope": "73Ge", "quadrupole_coupling_size_MHz": 4.5, "highest_NQR_line_MHz": 0.734}, "Sb": {"Vzz_1e21_V_per_m2": 2.27, "asymmetry": 0.59, "Vzz_axis": "at 49° to its shortest bond (to Y)", "isotope": "121Sb", "quadrupole_coupling_size_MHz": 29.9, "highest_NQR_line_MHz": 8.46}, "Se1": {"Vzz_1e21_V_per_m2": -2.55, "asymmetry": 0.51}, "Se2": {"Vzz_1e21_V_per_m2": -3.24, "asymmetry": 0.67}}}, "structure": {"cell": {"a": 7.208, "b": 4.172, "c": 7.263, "beta": 109.41}, "sites": [["Y", "2m", 0.2485, 0, 0.7622], ["Y", "2n", 0.2412, 0.5, 0.2361], ["Ge", "1a", 0, 0, 0], ["Sb", "1f", 0, 0.5, 0.5], ["Se", "1e", 0.5, 0.5, 0], ["Se", "1g", 0.5, 0, 0.5]], "relaxed_in": "r²SCAN+rVV10", "starting_structure": "a calculated one from the Alexandria database"}, "ground_state": {"method": "r²SCAN+rVV10", "program": "dft", "energy_above_hull_meV_per_atom": 35, "magnetic_order": "none"}, "notes_on_the_results": {"notes": ["By Löwdin's projections, Sb's p orbital along the axis of Vzz holds 1.34 electrons, and the two across it 1.32 each on average. These counts move charge from anions to cations, so they compare only between sites with like neighbours, and to about 0.03 electron. In our tests an imbalance of under 0.2 electron followed the gradient poorly.", "At Y1, Y2, Ge, Se1 and Se2, a coarser mesh of k-points may change the gradient by up to a quarter, or by 0.04 × 10²¹ V/m² where it is small."]}, "run_times": {"this_property": ["r²SCAN+rVV10 single point with electric field gradients, 2 runs (8 atoms): 22 s (972 k-points) and 34 s (1,920 k-points) on 16 vCPUs (AMD EPYC).", "r²SCAN+rVV10 single point (8 atoms, 420 k-points): 16 s on 16 vCPUs (AMD EPYC).", "Together these used 19 vCPU-minutes."]}}